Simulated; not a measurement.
{"formula": "CoSbTe", "space_group": "P2/m", "property": "orbital make-up of the electronic states", "method": {"name": "r²SCAN, with Löwdin's projections of the states", "program": "our DFT code", "known_error": "In our tests on 61 crystals, our DFT code and VASP agreed within 0.05 eV on a centre and 1 point on a share nine times in ten, but another choice of orbitals often changes a share by 10 to 60% of itself, and typically moves a centre by 0.1 eV, or by 0.3 for an early metal's d and 0.7 for a metal's p."}, "notes": ["Our DFT code projects the states on free atoms' orbitals, made orthogonal by Löwdin's method, and our own script averages over energy, so counts and shares are approximate.", "A shell's centre is the mean energy of the middle 80% of its filled states, over all its element's atoms, and its marks are the means around their 10% and 90% points. Its count includes its share of the bonds, so a formally empty shell has one too.", "Energies are from the Fermi level, and states are counted down to −12 eV, or −17 for Sb 5s, Sb 5p, Te 5s and Te 5p. A shell may have gaps between its marks, so its centre is a mean and needn't be a level. Weight in a distant band can pull a mark far out, and the centre too.", "Densities of states are of both spins, and are converged to about 5%, except beside narrow peaks and in dips. Those at the Fermi level are averaged over about 0.1 eV, so beside a steep edge they take in its tail.", "The rest of the states lies in shells that aren't named, such as most elements' outer s, or in no orbital, as between the atoms. Most metals' empty p shells aren't projected on, so their neighbours' counts and shares take in part of that weight.", "These states are calculated without spin–orbit coupling, which would split Sb 5p and Te 5p.", "The remaining notes are on the crystal's structure and ground state.", "r²SCAN can give a metal moments that are too large, or that the real one lacks, and can choose the wrong order."], "structure": {"cell": {"a": 5.298, "b": 3.809, "c": 6.235, "beta": 90.94}, "sites": [["Co", "1a", 0, 0, 0], ["Co", "1h", 0.5, 0.5, 0.5], ["Sb", "2m", 0.2175, 0, 0.6359], ["Te", "2n", 0.2785, 0.5, 0.143]], "relaxed_in": "r²SCAN", "starting_structure": "a calculated one from the Materials Project"}, "values": {"filled_shells": {"Co 3d": {"electrons_per_atom": 8.0, "centre_eV": -1.95, "lower_mark_eV": -3.7, "upper_mark_eV": -1.1}, "Sb 5s": {"electrons_per_atom": 1.7, "centre_eV": -9.46, "lower_mark_eV": -11.2, "upper_mark_eV": -5.1}, "Sb 5p": {"electrons_per_atom": 3.4, "centre_eV": -3.27, "lower_mark_eV": -7.3, "upper_mark_eV": -1.0}, "Te 5s": {"electrons_per_atom": 1.8, "centre_eV": -12.21, "lower_mark_eV": -13.7, "upper_mark_eV": -7.7}, "Te 5p": {"electrons_per_atom": 4.1, "centre_eV": -4.12, "lower_mark_eV": -6.9, "upper_mark_eV": -1.6}}, "states_at_the_fermi_level_per_eV_per_atom": 0.22, "mean_states_per_eV_per_atom_in_ranges_from_the_fermi_level": {"−1.5 to 0 eV": 0.77, "−0.3 to 0 eV": 0.25, "0 to 0.3 eV": 0.24, "0 to 1.5 eV": 0.54}, "shares_at_the_fermi_level_percent": {"Co 3d": 42, "Sb 5p": 26, "Te 5p": 22, "Te 5s": 3, "Sb 5s": 2, "the rest": 4}, "states_at_the_fermi_level_per_eV_per_atom_of_its_element": {"Co 3d": 0.28, "Sb 5s": 0.014, "Sb 5p": 0.17, "Te 5s": 0.023, "Te 5p": 0.15}}, "ground_state": {"method": "r²SCAN", "program": "our DFT code", "energy_above_hull_meV_per_atom": 42, "magnetic_order": "ferromagnetic"}, "notes_on_the_results": {"notes": ["Within 1.5 eV of the Fermi level the density of states, per eV and atom and averaged over about 0.1 eV, is highest (1.97) at the lower end of that range. Within 1.5 eV of the Fermi level it is lowest (0.22) at the Fermi level.", "The remaining notes are on the crystal's structure and ground state.", "The crystal lies 42 meV per atom above another structure of this formula, one built by analogy with a form of FeSbTe, in space group P2_1/c."]}, "run_times": {"this_property": ["Our DFT code, r²SCAN single point with density of states (6 atoms, 378 k-points, 2,431-point k-mesh for the density of states, spin-polarised): 61 s on 16 vCPUs (AMD EPYC)."]}}